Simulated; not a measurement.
{"formula": "Ba2TiGe2O8", "space_group": "P4bm", "property": "the electronic and static permittivities, Born charges and optical vibrations at Γ", "method": {"name": "the dielectric response, starting from the crystal as relaxed in r²SCAN0", "program": "our DFT code", "run_in": "r²SCAN0", "as_run": ["Our DFT code calculated the response to a field and the vibrations at Γ by perturbation theory in r²SCAN0, for the relaxed crystal. The force constants come from a coarser k-mesh than usual, and are corrected by the change that r²SCAN shows between the two."], "by_quantity": ["birefringence: r²SCAN0, of the electrons alone, at long wavelengths; in size", "refractive index: r²SCAN0, of the electrons alone, at long wavelengths"], "in_general": "Perturbation theory gives the electronic permittivity and, except in most magnets, the Born charges. Where it can't take the ground state's functional, another stands in. Harmonic vibrations give the ions' part. Against measurements, r²SCAN's electronic permittivity was typically 5% off (HSE06's 2%), at worst 31% high or 66% low, and the top frequency 3%. Across 120 crystals, r²SCAN's static permittivity was typically 4% off below 20, and 21% above. Our DFT code gives the electrons' response and force constants. A repeat uses VASP. Our own scripts take slopes where runs give only forces or Berry phases, impose symmetry and sum rules, find the modes, and apply Gonze and Lee's formulas."}, "notes": ["Our DFT code calculated the response to a field and the vibrations at Γ by perturbation theory in r²SCAN0, for the relaxed crystal. The force constants come from a coarser k-mesh than usual, and are corrected by the change that r²SCAN shows between the two."], "values": {"electronic_permittivity": 3.01, "static_permittivity": 19.7, "refractive_index": 1.736, "birefringence": 0.013, "lowest_optical_vibration_at_Γ_in_cm⁻¹": 35, "highest_vibration_at_Γ_without_the_longitudinal_shift_in_cm⁻¹": 945, "highest_vibration_at_Γ_with_the_longitudinal_shift_in_cm⁻¹": 982}, "structure": {"cell": {"a": 8.713, "c": 5.348}, "sites": [["Ba", "4c", 0.1718, 0.6718, 0], ["Ti", "2a", 0, 0, 0.4427], ["Ge", "4c", 0.3682, 0.8682, 0.4778], ["O", "2a", 0, 0, 0.7547], ["O", "2b", 0.5, 0, 0.3446], ["O", "4c", 0.3727, 0.8727, 0.7952], ["O", "8d", 0.0806, 0.1986, 0.3317]], "relaxed_in": "r²SCAN0", "starting_structure": "a measured one from the Crystallography Open Database"}, "notes_on_the_results": {"notes": ["Electronic permittivity ε∞, with the ions held: 3.03 in the plane of a and b and 2.98 along c, with a mean of 3.01. Well below the gap and above the vibrations, the mean gives a refractive index of 1.736, and the birefringence is 0.013, with the lower index for a field along c.", "Born charges in e, as means over directions, with their range over an element's sites: Ba +2.69, Ti +4.02, Ge +3.21, O −2.12 to −1.61.", "Static permittivity, with the ions free and the cell held: 25.6 in the plane of a and b and 7.95 along c, with a mean of 19.7. Of the 16.7 that the ions add to the mean, 11.0 comes from the vibration at 37 cm⁻¹ (kinetic energy 59% Ba and 27% O). The polar vibrations' mean frequency, weighted by what each adds and taken over inverse squares, is 45 cm⁻¹.", "Optical vibrations at Γ, without the longitudinal shift, run from 35 to 945 cm⁻¹, and number 75. The lowest one's kinetic energy is 100% Ba, and the highest one's 86% O. With the field that a long polar wave brings, the highest frequency in any direction is 982 cm⁻¹, and that vibration's kinetic energy is 77% O and 17% Ti."]}, "run_times": {"this_calculation": ["Our DFT code, r²SCAN0 DFPT Γ-point phonons with their ground state (26 atoms, 8 k-points): 39 min on 16 vCPUs (Intel Xeon).", "Our DFT code, r²SCAN DFPT Γ-point phonons with their ground state, 2 runs (26 atoms): 34 s (8 k-points) and 76 s (24 k-points) on 16 vCPUs (Intel Xeon).", "Our DFT code, r²SCAN0 single point (26 atoms, 8 k-points): 38 s on 16 vCPUs (Intel Xeon).", "Our DFT code, r²SCAN0 DFPT permittivity and Born charges with their ground state (26 atoms, 8 k-points): 3.8 min on 16 vCPUs (AMD EPYC).", "Together these used 12 vCPU-hours."]}}